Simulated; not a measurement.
{"formula": "Ca2PdGe3", "space_group": "P6/mmm", "property": "Seebeck coefficient against doping and temperature", "of": {"carriers": "electrons"}, "method": {"name": "Boltzmann equation at a constant relaxation time, on r²SCAN's bands with spin–orbit coupling", "program": "The DFT code and BoltzTraP2 26.3.1", "known_error": "In our tests on six undoped semimetals at 300 K, it had the wrong sign in four, and missed the measured coefficients by 9 to 177 μV/K. In later tests with the DFT code on ScAs and WSi₂, whose bands overlap by over 1 eV, it had the right signs, and missed their small coefficients by up to 7 μV/K. Our only test on a doped crystal whose bands overlap by over 0.1 eV in r²SCAN was Cu₃SbSe₄, which is really a semiconductor, and there it missed measured coefficients by up to 340 μV/K."}, "notes": ["Each mass is that of one parabolic band with as many electrons and the same conductivity or Seebeck coefficient. Those are of the electrons alone, and count the undoped crystal's own among them. The Seebeck mass is null where no such band was found.", "The values without an axis are for grains of all orientations side by side.", "While one sign of carrier conducts, the coefficient depends on how the relaxation time changes with energy, and not on its length. The second set of values has scattering in proportion to the density of states, which in doped crystals missed measurements by more, nearly always falling short, and sometimes had the wrong sign. Among undoped semimetals it had the measured sign in CoSi, NbP, NbAs, TaAs and ScAs, but on r²SCAN's bands not in Fe₂VAl.", "Doping only moves the Fermi level in the static crystal's bands, which is crude at 10²¹ per cm³. Phonon drag and polarons are left out, and whether the crystal can be so doped or so heated isn't calculated."], "caution": "Some of these results are doubtful; see the notes after them.", "structure": {"cell": {"a": 8.489, "c": 4.2}, "sites": [["Ca", "1a", 0, 0, 0], ["Ca", "3f", 0.5, 0, 0], ["Pd", "2d", "1/3", "2/3", 0.5], ["Ge", "6m", 0.1665, 0.333, 0.5]], "relaxed_in": "r²SCAN", "starting_structure": "a calculated one from the Open Quantum Materials Database"}, "values": {"seebeck_coefficient_microvolt_per_K": null}, "ground_state": {"method": "r²SCAN", "program": "dft", "energy_above_hull_meV_per_atom": 0, "magnetic_order": "none"}, "notes_on_the_results": {"notes": ["The interpolation misses further points by about 12 meV and puts a band edge 62 meV beyond every calculated level, which is more than our check allows. So the figures are only a guide, and aren't counted as this crystal's values.", "The undoped crystal's own electrons and holes change the coefficient by 10 μV/K or more up to 10²¹ per cm³ at 300 K, up to 10²¹ at 600 K and up to 10²¹ at 900 K, and the second set's often at heavier doping and lower temperature too. Those values, of which some even have their sign reversed, hang on the overlap, and on giving electrons and holes the same relaxation time.", "The bands have an overlap of 2.07 eV, against an overlap of 2.18 eV without spin–orbit coupling. A narrow gap or an overlap can change much with the method, and these results with it.", "Within 0.3 eV of their bottom, the conduction bands have minima at H (2 valleys). Valleys with a barrier of under 15 meV between them count as one.", "BoltzTraP2 interpolated the bands from 648 k-points that symmetry leaves distinct, and misses further points in and around the overlap by about 12 meV.", "If the real crystal has a gap, even HSE06 may leave it too narrow or closed, since the structure was relaxed without one, which can move the bonds that set it.", "The undoped values hang on the overlap, and the coefficient above all on the assumption that electrons and holes have the same relaxation time.", "The highest power factor is sought among the dopings of 10¹⁷ to 10²¹ per cm³ that give the coefficient the carriers' own sign, and leave the Fermi level within 0.5 eV of the overlap. At 300 and 600 K it is still rising at one of those limits. At 900 K there is no such doping. At 300 and 600 K its coefficient is under 100 μV/K in size, so the carriers' own conduction of heat would leave a poor thermoelectric."]}, "run_times": {"this_property": ["r²SCAN+SOC single point with band energies, 6 runs (12 atoms, 250 k-points): from 29 s (bands at 25 k-points) to 1.9 min (bands at 151 k-points) on 16 vCPUs (AMD EPYC), summing to 7.6 min.", "BoltzTraP2, band interpolation and Boltzmann transport (12 atoms, 15 bands, 648 irreducible k-points): 19 s on 4 vCPUs (Intel Xeon).", "BoltzTraP2, band interpolation and search for valleys (12 atoms, 15 bands, 648 irreducible k-points): 14 s on 4 vCPUs (Intel Xeon).", "Together these used 2.1 vCPU-hours."]}}